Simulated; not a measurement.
{"formula": "Pd3Au2Al4", "space_group": "C2/m", "property": "plasma frequency and Fermi velocity", "method": {"name": "r²SCAN", "program": "The DFT code and BoltzTraP2 26.3.1", "known_error": "In our tests on 28 metals, its plasma frequencies missed the measured ones by 13% in the median and were mostly too high, most of all in the magnets Fe and FeSn, at 1.7 and 2.6 times the measured."}, "notes": ["BoltzTraP2 interpolated the bands from 424 irreducible k-points. The sums over the Fermi surface are at 300 K, without spin–orbit coupling. The plasma frequency is Drude's, unscreened. All electrons are taken to have one mean free path λ, which isn't calculated. Correlations that make electrons heavier are left out."], "structure": {"cell": {"a": 7.521, "b": 4.355, "c": 8.251, "beta": 89.73}, "sites": [["Pd", "2a", 0, 0, 0], ["Pd", "4i", 0.3328, 0, 0.4155], ["Au", "4i", 0.3335, 0, 0.7803], ["Al", "4i", -0.0007, 0, 0.3347], ["Al", "4i", 0.3332, 0, 0.1056]], "relaxed_in": "r²SCAN", "starting_structure": "a calculated one from the Alexandria database"}, "values": {"plasma_frequency_eV": 6.62, "rms_fermi_velocity_1e5_m_per_s": 10.6, "resistivity_times_mean_free_path_1e-16_ohm_m2": 12.2, "lowest_plasma_frequency_eV": 5.76, "highest_plasma_frequency_eV": 7.04, "resistivity_times_mean_free_path_along_best_axis_1e-16_ohm_m2": 11.0, "resistivity_times_mean_free_path_along_worst_axis_1e-16_ohm_m2": 15.1}, "ground_state": {"method": "r²SCAN", "program": "dft", "energy_above_hull_meV_per_atom": 99, "magnetic_order": "none"}, "notes_on_the_results": {"notes": ["The plasma frequency is 7.04 eV along a, 6.97 along b and 5.76 along c, with a root mean square of 6.62. On their own k-mesh, these sums have 0.23 states per eV and atom at the Fermi level.", "The resistivity times λ is 11.0 × 10⁻¹⁶ Ω m² along a, 11.2 along b and 15.1 along c, with a harmonic mean of 12.2.", "The remaining notes are on the crystal's structure and ground state.", "The crystal's structure is within 0.1 Å of space group P-3m1."]}, "run_times": {"this_property": ["r²SCAN single point with band energies, 3 runs (9 atoms, 324 k-points): from 11 s (bands at 320 k-points) to 22 s (bands at 424 k-points) on 16 vCPUs (Intel Xeon), summing to 54 s.", "BoltzTraP2, band interpolation and Boltzmann transport, 2 runs (9 atoms, 6 bands): 12 s (148 irreducible k-points) and 12 s (424 irreducible k-points) on 4 vCPUs (AMD EPYC).", "Together these used 16 vCPU-minutes."]}}